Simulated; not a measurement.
{"formula": "LiNpO2(AsO4)", "space_group": "P-1", "property": "Bader charges", "method": {"name": "r²SCAN+U (U = 1 eV on Np), with Bader's analysis of the density", "program": "our DFT code", "known_error": "In our tests on over 100 crystals, our DFT code's and VASP's mean charges of an element differed by 0.01 e in the median, and by about 0.3 e at most, in perchlorates, where our DFT code's match a calculation with all the electrons."}, "notes": ["Sites are numbered by element in the order of the structure's list, and are given only where an element's atoms differ by 0.05 e or more.", "A Bader charge is not an oxidation state: in a salt it's usually smaller, and in an alloy it also counts how the atoms share the space.", "Our own script averages the atoms' charges, and gives any maximum of the density on a bond between two like atoms of a non-metal or metalloid to those atoms.", "The values leave out spin–orbit coupling.", "The remaining notes are on the crystal's structure and ground state.", "The ground state's moments on neptunium are the spins alone, without the orbital moments that spin–orbit coupling brings. The real moments on neptunium, and their order, may be quite different, or they may vanish.", "With spin–orbit coupling a gap in r²SCAN+U is usually too narrow, so it needn't be nearer the real one than the gap without.", "r²SCAN+U can choose the wrong magnetic order, or give one to a crystal that really has none."], "caution": "The crystal's structure or ground state is in some doubt; see the notes after the results.", "values": {"mean_charges_e": {"Li": 0.92, "Np": 2.94, "As": 2.86, "O": -1.12}, "charges_of_unlike_sites_e": {"Np1": 2.92, "Np2": 2.97, "O1": -0.92, "O2": -1.24, "O3": -0.88, "O4": -1.24, "O5": -1.24, "O6": -1.21}, "mean_basin_volumes_Å3": {"Li": 3.4, "Np": 14.9, "As": 7.7, "O": 16.8}}, "structure": {"cell": {"a": 5.018, "b": 5.314, "c": 10.059, "alpha": 89.79, "beta": 82.8, "gamma": 74.94}, "sites": [["Li", "2i", 0.0473, 0.5575, 0.2301], ["Np", "1a", 0, 0, 0], ["Np", "1h", 0.5, 0.5, 0.5], ["As", "2i", 0.4193, 0.9795, 0.2575], ["O", "2i", 0.1802, 0.5072, 0.5995], ["O", "2i", 0.1925, 0.1697, 0.1633], ["O", "2i", 0.2371, 0.6955, 0.0164], ["O", "2i", 0.268, 0.1501, 0.8348], ["O", "2i", 0.2886, 0.7388, 0.3257], ["O", "2i", 0.4648, 0.1675, 0.3808]], "relaxed_in": "r²SCAN+U (U = 1 eV on Np)", "starting_structure": "a guess, made by putting other elements into another crystal's structure, and relaxing or resizing it with learned potentials"}, "ground_state": {"method": "r²SCAN+U", "program": "our DFT code", "energy_above_hull_meV_per_atom": 0, "magnetic_order": "ferromagnetic", "kind_of_order_is_decided_in_this_method": false}, "notes_on_the_results": {"notes": ["The remaining notes are on the crystal's structure and ground state.", "The magnetic order is undecided, since the lowest states are too close to rank with confidence.", "The gap depends on the order: in r²SCAN+U and on the same k-points, another state, with opposed spins and no net moment, has a gap that is 0.14 eV wider."]}, "run_times": {"this_property": ["Our DFT code, r²SCAN+U single point with Bader charges (18 atoms, 168 k-points, spin-polarised): 26 s on 16 vCPUs (AMD EPYC)."]}}